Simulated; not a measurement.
{"material": "amorphous SiO₂/largely crystalline HfO₂ with an oxide layer of 75% Sc and 25% P", "family": "dipole layers between amorphous silica and largely crystalline hafnia", "design": {"dopant": "P", "codopant": "Sc", "share": 75}, "added_cations_1e14_per_cm2": {"P": 1.81, "Sc": 5.44}, "method": "Learned potentials made this structure. NEP89 quenched the two films, and PET-MAD relaxed them, and then, with every mass set to 25 u, melted the middle of the stack at 5000 K, held it at 3200 K for 4.5 ps, cooled it to 1400 K in 9 ps and then to 100 K, and relaxed it. r²SCAN at 500 eV (PAW, Γ point, dipole correction) then relaxed it for up to 12 steps, towards 0.12 eV/Å. Atoms tagged 0 stayed where the potentials put them, and those tagged 2 moved as one body. The undoped stacks' and crystalline oxides' values were calculated beforehand in the DFT code, with the same PAW files. A threshold shift is the vacuum step of a blank, which is the same stack with a layer of HfO₂, less this stack's. In trials with P alone, no chain of bonds joined the silica to the hafnia in 3 of 16 cells. The shift of such a cell is that of two separate faces with the oxide between them, and not of a bonded gate stack.", "check_against_measurements": "This method missed its check: for six elements, differences between mean shifts were 0.32 V off, where 0.25 was allowed and predicting no change gives 0.44. That supports a large change's direction, and not its size. The other quantities are unchecked. No measured shift was compared for P. Measured with Sc alone, in other stacks: −0.05 V for a whole film of its oxide, with fixed charge taken out (Adachi et al., ECS Transactions 11(4), 157, 2007).", "limits": "There is no silicon channel, gate metal or fixed charge, and the layer was put at the interface by hand. The potentials have no explicit long-range electrostatics. PET-MAD's energies favour large dipoles more than r²SCAN's do, so it probably exaggerates differences between layers. The slab's free faces can set its gap. The melt's height is fixed by an assumed volume for each oxide, which the added thickness mostly repeats.", "note": "This is one small glass. Its step scatters from glass to glass by 0.6 to 1.2 V, depending on the layer, so only the mean of many is a prediction. A state's shares are as the DFT code divides it among the atoms, and another division would give other shares.", "zero_of_the_shifts": "The blank only adds HfO₂ to HfO₂, which should shift nothing, yet its vacuum step lies 0.26 ± 0.05 V from that of the stack with no layer, for an unknown cause. So the zero of these shifts is unsure by about that much, and those from the blank were mostly more negative than the measured ones. This layer's mean shift is negative from the blank and positive from the stack with no layer, so the calculation doesn't show which way it moves a threshold.", "threshold_shift_of_all_cells_V": {"mean": -0.219, "standard_error": 0.077, "cells": 128, "mean_from_the_stack_with_no_layer": 0.046}, "r2SCAN": {"vacuum_step_hafnia_less_silica_eV": -1.866, "slab_gap_eV": 4.379, "highest_filled_state_shares": {"O": 0.94, "Si": 0.0, "Hf": 0.04, "P": 0.0, "Sc": 0.01}, "lowest_empty_state_shares": {"O": 0.39, "Si": 0.0, "Hf": 0.6, "P": 0.0, "Sc": 0.01}, "threshold_shift_V": 0.042, "largest_force_left_eV_per_angstrom": 0.117, "dopants": {"P": {"effective_coordination_number": 3.98, "oxygen_bond_angstrom": 1.548, "share_of_its_oxygens_on_Si": 0.0, "share_of_its_oxygens_on_Hf": 0.38}, "Sc": {"effective_coordination_number": 4.74, "oxygen_bond_angstrom": 2.06, "share_of_its_oxygens_on_Si": 0.32, "share_of_its_oxygens_on_Hf": 0.45}}, "Si_O_Si_bridges": 44, "oxygens_on_one_Si": 8, "O_O_bonds": 0}, "structure_from_the_learned_potentials": {"cell_angstrom": [10.5, 10.5, 29.0], "elements": "O Si O O O O O O Si Si O O O Si O O O Si O O Si O O O Si Si O Si Si Si Si O O O O O O Si Si O Si O Si O O O O O Si Si O O O Si O O O Si O O Si O Si O O Si Si O O O O O Hf O O O Hf O O O O O O O O O Hf O Hf O O O O O O O Hf O O O O O Hf O Hf O O O Hf O Hf Hf Hf O O O Hf O Hf Hf O O O Hf Hf O Hf O Hf O O Hf O O O Hf O Hf Hf Hf O Hf O O O O O O P O Sc O Sc Sc O O P Sc O O O Sc O O O Sc", "tags": "1100001100011111010100011011000110001000100101011100010010010101011010002121112222112222121221221112211112122222121211112112212221221111121221111111111111111111111111", "positions_angstrom": [[2.706, 6.302, 13.122], [0.859, 1.072, 9.248], [7.84, 9.416, 5.611], [8.157, 5.403, 7.4], [1.144, 0.239, 5.858], [3.814, 4.537, 5.598], [6.836, 8.991, 10.258], [6.636, 0.968, 9.711], [5.002, 1.686, 6.133], [2.759, 5.348, 6.561], [5.724, 2.92, 5.387], [3.695, 4.132, 14.435], [4.421, 10.094, 9.841], [3.21, 0.06, 10.823], [7.198, 4.302, 11.432], [6.044, 8.053, 12.542], [7.448, 3.324, 8.909], [8.479, 5.284, 11.193], [1.737, 1.59, 7.98], [1.756, 10.436, 10.076], [8.158, 5.497, 5.773], [0.932, 2.723, 5.66], [3.029, 6.828, 5.979], [9.258, 4.909, 9.805], [10.014, 9.07, 11.762], [9.995, 9.21, 8.663], [9.839, 8.749, 10.177], [1.942, 2.549, 11.535], [6.322, 9.556, 6.177], [4.019, 7.942, 6.595], [8.679, 4.283, 8.451], [5.357, 5.725, 9.922], [7.765, 6.698, 10.909], [1.177, 5.092, 6.46], [6.14, 9.698, 7.795], [0.122, 8.522, 5.615], [1.373, 1.97, 12.914], [4.744, 5.787, 8.457], [5.435, 4.437, 5.842], [9.903, 0.354, 8.713], [5.666, 4.473, 10.934], [5.652, 0.36, 5.517], [0.051, 3.935, 6.238], [4.797, 4.753, 12.233], [9.838, 3.474, 7.632], [5.215, 3.173, 10.067], [8.956, 8.503, 7.651], [3.274, 1.665, 11.176], [0.466, 0.829, 13.556], [6.174, 2.358, 9.041], [4.578, 7.365, 8.032], [5.369, 8.294, 5.763], [9.338, 4.465, 5.284], [7.281, 8.085, 11.53], [8.583, 6.984, 5.373], [2.973, 9.179, 6.504], [0.85, 2.334, 10.316], [1.333, 9.26, 6.462], [5.412, 1.902, 7.679], [2.282, 4.089, 11.966], [9.041, 8.372, 6.029], [3.381, 9.735, 12.235], [1.845, 1.586, 6.36], [8.572, 8.65, 12.362], [5.596, 4.886, 7.404], [3.387, 4.825, 13.007], [5.99, 10.019, 9.373], [3.397, 1.702, 5.95], [10.218, 0.095, 12.299], [3.217, 5.222, 8.144], [0.969, 8.95, 8.018], [6.674, 5.241, 5.143], [6.427, 7.711, 23.43], [4.097, 8.738, 14.73], [10.383, 5.973, 23.804], [9.808, 5.975, 20.093], [5.328, 7.583, 19.734], [1.109, 5.928, 16.993], [2.325, 9.469, 23.851], [5.13, 9.46, 23.8], [2.644, 4.214, 22.027], [10.424, 4.225, 21.84], [3.982, 9.425, 20.211], [7.081, 0.803, 18.768], [2.326, 5.963, 23.845], [7.9, 0.715, 22.04], [6.426, 0.712, 23.427], [7.572, 9.465, 23.857], [10.478, 4.079, 19.647], [10.43, 0.716, 21.844], [4.194, 8.12, 18.022], [10.376, 2.476, 23.794], [2.649, 0.714, 22.036], [6.439, 5.979, 19.925], [5.18, 7.706, 21.842], [7.902, 7.719, 22.046], [2.642, 9.498, 18.409], [9.596, 3.647, 17.959], [9.225, 2.429, 20.196], [5.173, 4.211, 21.834], [2.32, 2.468, 23.846], [10.219, 1.503, 14.82], [5.385, 0.494, 19.734], [6.495, 9.165, 19.699], [10.475, 7.296, 16.399], [10.432, 7.73, 21.851], [9.499, 8.105, 18.049], [7.896, 4.22, 22.034], [3.764, 5.963, 22.317], [7.567, 2.465, 23.845], [9.014, 5.969, 22.33], [1.176, 4.217, 23.424], [8.012, 2.468, 17.938], [5.179, 0.707, 21.839], [6.959, 4.522, 16.859], [5.129, 5.956, 23.796], [2.765, 5.962, 18.104], [8.814, 9.884, 15.746], [0.021, 7.872, 19.76], [5.349, 4.356, 19.739], [5.125, 2.464, 23.793], [6.744, 3.185, 19.23], [1.295, 10.183, 14.399], [1.182, 7.719, 23.434], [1.176, 0.718, 23.428], [1.577, 1.033, 17.667], [3.765, 9.464, 22.322], [7.572, 5.962, 23.855], [9.009, 2.469, 22.32], [1.84, 4.323, 18.85], [10.382, 9.477, 23.815], [3.76, 2.465, 22.316], [4.157, 2.453, 20.17], [6.547, 9.605, 16.601], [4.179, 3.995, 17.891], [0.211, 0.262, 16.316], [9.462, 0.691, 17.945], [6.422, 4.213, 23.422], [10.492, 0.805, 19.734], [9.018, 9.469, 22.334], [2.65, 7.716, 22.039], [2.802, 2.465, 18.635], [1.324, 2.283, 19.993], [3.858, 5.977, 20.015], [6.249, 6.232, 15.306], [7.438, 1.489, 16.161], [8.709, 6.257, 16.074], [1.245, 9.034, 16.815], [7.27, 5.999, 16.486], [3.881, 6.211, 16.426], [7.979, 9.504, 18.393], [1.255, 9.739, 19.806], [4.858, 4.63, 15.929], [5.143, 7.85, 16.239], [6.73, 10.497, 14.272], [1.834, 7.521, 18.99], [7.381, 0.027, 15.652], [2.275, 8.515, 13.754], [0.682, 7.34, 14.552], [3.985, 0.665, 18.289], [9.554, 5.321, 12.363], [5.188, 9.55, 13.322], [0.792, 8.155, 12.173], [9.228, 9.532, 20.197], [6.759, 7.056, 17.511], [0.66, 6.258, 12.895]]}, "structure_after_r2SCAN": {"cell_angstrom": [10.5, 10.5, 29.0], "elements": "O Si O O O O O O Si Si O O O Si O O O Si O O Si O O O Si Si O Si Si Si Si O O O O O O Si Si O Si O Si O O O O O Si Si O O O Si O O O Si O O Si O Si O O Si Si O O O O O Hf O O O Hf O O O O O O O O O Hf O Hf O O O O O O O Hf O O O O O Hf O Hf O O O Hf O Hf Hf Hf O O O Hf O Hf Hf O O O Hf Hf O Hf O Hf O O Hf O O O Hf O Hf Hf Hf O Hf O O O O O O P O Sc O Sc Sc O O P Sc O O O Sc O O O Sc", "tags": "1100001100011111010100011011000110001000100101011100010010010101011010002121112222112222121221221112211112122222121211112112212221221111121221111111111111111111111111", "positions_angstrom": [[2.513, 6.119, 13.191], [0.846, 1.044, 9.232], [7.84, 9.416, 5.611], [8.157, 5.403, 7.4], [1.144, 0.239, 5.858], [3.814, 4.537, 5.598], [6.735, 8.926, 10.25], [6.666, 0.939, 9.689], [5.002, 1.686, 6.133], [2.759, 5.348, 6.561], [5.724, 2.92, 5.387], [3.378, 3.783, 14.327], [4.404, 10.14, 9.918], [3.12, -0.018, 10.869], [7.023, 4.254, 11.442], [5.876, 7.715, 12.407], [7.448, 3.324, 8.909], [8.334, 5.175, 11.177], [1.737, 1.59, 7.98], [1.733, 10.39, 10.021], [8.158, 5.497, 5.773], [0.932, 2.723, 5.66], [3.029, 6.828, 5.979], [9.233, 4.815, 9.855], [9.857, 8.878, 11.737], [9.995, 9.21, 8.663], [9.78, 8.679, 10.14], [1.723, 2.39, 11.648], [6.322, 9.556, 6.177], [4.019, 7.942, 6.595], [8.679, 4.283, 8.451], [5.264, 5.67, 9.948], [7.724, 6.606, 10.767], [1.177, 5.092, 6.46], [6.14, 9.698, 7.795], [0.122, 8.522, 5.615], [1.088, 1.829, 13.019], [4.744, 5.787, 8.457], [5.435, 4.437, 5.842], [9.903, 0.354, 8.713], [5.5, 4.384, 10.929], [5.652, 0.36, 5.517], [0.051, 3.935, 6.238], [4.536, 4.589, 12.174], [9.838, 3.474, 7.632], [5.146, 3.081, 10.032], [8.956, 8.503, 7.651], [3.103, 1.555, 11.37], [0.214, 0.617, 13.596], [6.185, 2.333, 9.034], [4.578, 7.365, 8.032], [5.369, 8.294, 5.763], [9.338, 4.465, 5.284], [7.141, 7.926, 11.455], [8.583, 6.984, 5.373], [2.973, 9.179, 6.504], [0.731, 2.232, 10.354], [1.333, 9.26, 6.462], [5.412, 1.902, 7.679], [1.976, 3.969, 12.004], [9.041, 8.372, 6.029], [3.16, 9.526, 12.2], [1.845, 1.586, 6.36], [8.401, 8.498, 12.326], [5.596, 4.886, 7.404], [3.157, 4.642, 12.989], [5.955, 10.014, 9.38], [3.397, 1.702, 5.95], [10.114, -0.112, 12.27], [3.217, 5.222, 8.144], [0.969, 8.95, 8.018], [6.674, 5.241, 5.143], [5.67, 7.183, 23.425], [3.723, 8.315, 14.703], [9.626, 5.444, 23.798], [9.095, 5.458, 20.07], [4.576, 7.07, 19.748], [0.47, 5.493, 16.892], [1.568, 8.941, 23.846], [4.373, 8.932, 23.795], [1.887, 3.685, 22.022], [9.667, 3.696, 21.835], [3.249, 8.902, 20.211], [6.358, 0.273, 18.754], [1.569, 5.435, 23.84], [7.142, 0.186, 22.034], [5.668, 0.184, 23.422], [6.814, 8.937, 23.851], [9.776, 3.57, 19.64], [9.673, 0.188, 21.838], [3.508, 7.615, 18.001], [9.618, 1.948, 23.789], [1.892, 0.186, 22.03], [5.694, 5.471, 19.887], [4.423, 7.178, 21.837], [7.145, 7.19, 22.041], [1.944, 8.979, 18.402], [8.937, 3.129, 17.952], [8.483, 1.899, 20.164], [4.416, 3.682, 21.829], [1.562, 1.94, 23.84], [9.79, 1.165, 14.804], [4.666, -0.029, 19.728], [5.761, 8.637, 19.661], [9.868, 6.876, 16.282], [9.675, 7.202, 21.846], [8.878, 7.622, 17.987], [7.139, 3.692, 22.028], [3.007, 5.435, 22.312], [6.81, 1.937, 23.84], [8.257, 5.44, 22.325], [0.419, 3.689, 23.418], [7.36, 1.938, 17.995], [4.422, 0.179, 21.834], [6.383, 4.052, 16.864], [4.372, 5.428, 23.79], [2.076, 5.453, 18.057], [8.31, 9.461, 15.634], [-0.688, 7.351, 19.726], [4.624, 3.832, 19.738], [4.368, 1.936, 23.787], [6.031, 2.685, 19.228], [0.999, 9.953, 14.464], [0.425, 7.19, 23.428], [0.419, 0.189, 23.423], [0.882, 0.587, 17.695], [3.008, 8.936, 22.317], [6.814, 5.433, 23.849], [8.252, 1.941, 22.315], [1.114, 3.831, 18.808], [9.624, 8.948, 23.809], [3.003, 1.936, 22.311], [3.432, 1.926, 20.178], [6.046, 9.103, 16.508], [3.482, 3.477, 17.904], [-0.387, -0.142, 16.281], [8.788, 0.171, 17.945], [5.665, 3.685, 23.417], [9.787, 0.286, 19.738], [8.261, 8.941, 22.329], [1.893, 7.188, 22.033], [2.08, 1.975, 18.655], [0.603, 1.794, 20.021], [3.12, 5.459, 20.01], [5.649, 5.728, 15.292], [6.88, 1.007, 16.175], [8.116, 5.786, 15.995], [0.599, 8.602, 16.781], [6.693, 5.519, 16.451], [3.31, 5.688, 16.456], [7.291, 8.975, 18.392], [0.534, 9.218, 19.779], [4.321, 4.112, 15.982], [4.559, 7.335, 16.246], [6.264, 10.117, 14.209], [1.134, 7.003, 18.966], [6.866, -0.427, 15.603], [1.899, 8.25, 13.803], [0.296, 7.008, 14.518], [3.278, 0.14, 18.29], [9.302, 5.133, 12.435], [4.852, 9.065, 13.266], [0.584, 7.899, 12.164], [8.499, 9.0, 20.185], [6.198, 6.58, 17.477], [0.474, 5.965, 12.836]]}, "run_times": ["melt and quench of 2 cells with the learned potential PET-MAD, 64 runs (166 atoms): 2,189 to 5,757 s each on 4 vCPUs (AMD EPYC, Intel Xeon).", "r²SCAN relaxation, 128 runs (166 atoms): 149 to 872 s each on 16 vCPUs (AMD EPYC, Intel Xeon).", "HSE06 single point, 4 runs (166 atoms): 520 to 951 s each on 16 vCPUs (AMD EPYC, Intel Xeon)."]}